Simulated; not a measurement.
{"step": "the O vacancy + H₂ → 2 H on its cations", "site": "a vacancy of O", "place": "1.0 Å into the amorphous Al₂O₃ from interface 1, the upper cation-terminated (001) face of In₀.₅Ga₀.₅As under Al₂O₃", "stack": "Al₂O₃ on cation-terminated In₀.₅Ga₀.₅As(001)", "series": ["the reactions of one O vacancy (at O137, a vacancy of O) in a stack of Al₂O₃ on cation-terminated In₀.₅Ga₀.₅As(001), by the reagent", "the step the O vacancy + H₂ → 2 H on its cations, at the O vacancy of amorphous Al₂O₃ in a stack of Al₂O₃ on cation-terminated In₀.₅Ga₀.₅As(001), by its depth at interface 1, the upper cation-terminated (001) face of In₀.₅Ga₀.₅As under Al₂O₃"], "model": "The clean cell has 262 atoms and is 11.8 × 11.7 Å in the plane. It repeats 19 Å of In₀.₅Ga₀.₅As and 13 Å of amorphous Al₂O₃, with no vacuum. The cell is a periodic stack of 19 Å of In₀.₅Ga₀.₅As(001), at its own r²SCAN lattice in the plane, and 13 Å of amorphous Al₂O₃, of about 3.2 g/cm³. The alloy is ordered, with In and Ga in alternate planes that are normal to the interface. The channel's two faces have 19 In–O, 14 Ga–O and 2 Ga–H bonds. The film has just enough oxygen to close every shell. The learned potentials NEP89 and PET-MAD melted the film and cooled it over about 140 ps, with restraints that kept the faces' chosen bonds, the layers and a small dipole, and kept it from crystallising. It was chosen from several such quenches for a clean gap and a weak field in the channel, in r²SCAN. r²SCAN made and undid 12 defects in it, to let it settle, and relaxed its atoms and its period. A real interface has many local structures, and this is only one model. The disorder of so small a cell leaves a built-in field of about 0.5 V/nm in the film, in HSE06, which shifts its levels with depth.", "method": "Plane-wave PAW DFT in our DFT code, with waves that fade out about a cutoff of 510 eV and end at 561, the one k-point (¼, ¼, ¼) and 0.01 eV of Gaussian smearing. A model of springs sketched routes for this step, with its possible partners and the sides from which they meet. PET-MAD and another learned potential followed those, and proposed 2 routes. The meta-GGA r²SCAN took a single point at each one's top, and relaxed the ends of the lowest 1, with all atoms free in a fixed lattice. It ran a climbing-image nudged elastic band of five inner images on 1 of them. The screened hybrid HSE06 then relaxed that route's ends and band again. The values in the double range-separated hybrid HISS are single points on HSE06's structures. The values in r²SCAN+rVV10 and the GGA RPBE are single points on r²SCAN's structures. The periodic images of each stage's fitted dipole are removed by this study's own model of layered dielectrics. Every functional's start, top and end were solved with a search for lower electronic states. This is one step at one site of one model, and another mechanism can be lower. The energies have no vibrations, tunnelling or temperature.", "known_errors": "Against 10 measured activation energies of H₂'s reaction with dangling bonds and of the H's loss, with zero-point terms, HSE06 was 0.35 eV off on average (16% of their size). That missed our marks, but beat predicting no change between like cases. The others' mean misses were: HISS 0.36 eV (17%), r²SCAN 0.39 eV (18%). At the Si and Ge of a channel, its barriers counted from H₂ in the gas were on average 0.33 eV too low (21%), and its energies to free an H atom 0.48 eV too high (18%). Some of the measured barriers count from H₂ dissolved in the oxide, which could move that first error by 0.1 eV (6%) either way. Those are all in Si, SiGe, SiC or SiO₂, and no other material's, passivant's or step's energy was checked. In 162 cases drawn at random, a wider search from another seed found a top over 0.1 eV lower in r²SCAN for 11, by up to 1.05 eV (65% of its barrier). In 124 cases, VASP's r²SCAN barrier on the same structures differed by 0.01 eV on average (0.9%). A site alone was relaxed once from the clean stack's structure, with no search for lower forms. ", "conventions": "The reaction energy is the end's less the start's. Each is this route's own local minimum, with the reactants or the products side by side, and their lowest form can lie well under it. Atoms keep their numbers in the clean stack, but for added ones and the site's own H, which follow those, and z runs across the layers. Each near atom is given in one periodic image, so a bond may cross the cell's edge. An IAO charge is an atom's charge in our DFT code's intrinsic atomic orbitals.", "bonds_in_HSE06": {"broken": ["Al234–Al248", "H263–H264"], "formed": ["In103–H264", "Al234–H263", "Al248–H263", "Al248–H264"]}, "barrier_eV": {"HSE06": 0.38, "HISS": 0.43, "r²SCAN": 0.3, "r²SCAN+rVV10": 0.31, "RPBE": 0.34}, "reverse_barrier_eV": {"HSE06": 1.7, "HISS": 1.94, "r²SCAN": 1.7, "r²SCAN+rVV10": 1.67, "RPBE": 1.44}, "reaction_energy_eV": {"HSE06": -1.32, "HISS": -1.51, "r²SCAN": -1.4, "r²SCAN+rVV10": -1.37, "RPBE": -1.1}, "eV over the neutral site alone and H₂ in the gas": {"start": {"HSE06": 0.61, "HISS": 0.58, "r²SCAN": 0.57, "r²SCAN+rVV10": 0.47, "RPBE": 0.9}, "end": {"HSE06": -0.71, "HISS": -0.93, "r²SCAN": -0.83, "r²SCAN+rVV10": -0.89, "RPBE": -0.2}}, "agreement_of_the_functionals": {"spread_of_the_barrier": "0.13 eV, or 34% of HSE06's barrier", "all_give_the_reaction_energy_one_sign": true}, "paths": {"HSE06": {"distance_along_it_angstrom": [0.0, 0.28, 1.58, 2.31, 3.23, 3.86, 4.49], "uncorrected_energy_eV": [0.0, 0.01, 0.18, 0.17, 0.38, -1.32], "lengths_angstrom": {"In103–H264": [2.65, 2.6, 2.5, 2.6, 2.29, 2.05, 1.93], "Al234–Al248": [2.48, 2.48, 2.49, 2.48, 2.59, 2.75, 2.89], "Al234–H263": [4.6, 4.42, 3.38, 2.93, 2.27, 1.77, 1.63], "Al248–H263": [3.01, 2.86, 2.17, 2.0, 1.72, 1.74, 1.75], "Al248–H264": [2.94, 2.78, 2.33, 2.31, 1.95, 1.79, 1.72], "H263–H264": [0.75, 0.75, 0.76, 0.77, 0.96, 1.65, 2.23]}}, "r²SCAN": {"distance_along_it_angstrom": [0.0, 0.86, 1.72, 2.34, 3.14, 3.83, 4.44], "uncorrected_energy_eV": [0.0, 0.1, 0.18, 0.16, 0.3, -0.94, -1.4], "lengths_angstrom": {"In103–H264": [2.65, 2.5, 2.5, 2.57, 2.27, 2.02, 1.94], "Al234–Al248": [2.48, 2.49, 2.5, 2.5, 2.58, 2.76, 2.9], "Al234–H263": [4.6, 3.93, 3.26, 2.88, 2.31, 1.75, 1.63], "Al248–H263": [2.99, 2.49, 2.07, 1.94, 1.73, 1.74, 1.75], "Al248–H264": [2.93, 2.52, 2.32, 2.26, 1.95, 1.76, 1.71], "H263–H264": [0.75, 0.75, 0.76, 0.95, 1.69, 2.24]}}}, "hydrogen's_vibrations_in_r²SCAN": {"moving_atoms_with_all_others_held": ["H263", "H264"], "harmonic_modes_per_cm": {"start": [343, 369, 462, 553, 635, 4223], "top": ["475i", 661, 799, 1120, 1606, 1782], "end": [650, 740, 1168, 1259, 1500, 1853], "H₂ in the gas": [4437]}, "zero_point_energy_to_add_eV": {"barrier": {"H": -0.038, "D": -0.027}, "top_over_H₂_in_the_gas": {"H": 0.09, "D": 0.07}, "reverse_barrier": {"H": -0.075, "D": -0.053}, "reaction_energy": {"H": 0.036, "D": 0.026}}}, "rates": {"about": "Estimates as (kT/h) exp(−barrier/kT), with any zero-point term above, and with no entropy or tunnelling. They are for atoms that already lie as at that end, so the supply of a reactant isn't in them. A barrier under 0.15 eV has none, nor has a path with no top between its ends, or an end that is held or that lies over a dip. The isotope ratio is from the harmonic partition functions of the modes above. An error of 0.1 eV is a factor of 18 at 125 °C, and of 6 at 400 °C.", "forward at 125 °C": {"log10_per_second": {"HSE06": 8.6, "HISS": 8.0, "r²SCAN": 9.6, "r²SCAN+rVV10": 9.5, "RPBE": 9.1}, "spread_in_decades": 1.6, "rate_over_that_with_D_for_every_moving_H": 2.4}, "forward at 400 °C": {"log10_per_second": {"HSE06": 10.6, "HISS": 10.2, "r²SCAN": 11.2, "r²SCAN+rVV10": 11.1, "RPBE": 10.9}, "spread_in_decades": 1.0, "rate_over_that_with_D_for_every_moving_H": 2.1}, "reverse at 125 °C": {"log10_per_second": {"HSE06": -7.7, "HISS": -10.7, "r²SCAN": -7.7, "r²SCAN+rVV10": -7.3, "RPBE": -4.4}, "spread_in_decades": 6.3, "rate_over_that_with_D_for_every_moving_H": 2.0}, "reverse at 400 °C": {"log10_per_second": {"HSE06": 1.0, "HISS": -0.8, "r²SCAN": 1.0, "r²SCAN+rVV10": 1.2, "RPBE": 2.9}, "spread_in_decades": 3.7, "rate_over_that_with_D_for_every_moving_H": 1.6}}, "electrons_in_HSE06": {"gap of In₀.₅Ga₀.₅As, eV": 0.52, "start": {"iao_charges": {"H263": 0.02, "H264": 0.02, "Al234": 0.88, "Al248": 0.91}, "localised orbitals over the valence edge of In₀.₅Ga₀.₅As": [{"eV": -0.49, "spin": "both", "filling": 1.0, "largest_shares": {"Al234": 0.29, "Al248": 0.27, "O115": 0.06, "O257": 0.05}}]}, "top": {"iao_charges": {"H263": 0.06, "H264": -0.14, "Al234": 0.92}, "localised orbitals over the valence edge of In₀.₅Ga₀.₅As": [{"eV": -0.14, "spin": "both", "filling": 1.0, "largest_shares": {"Al234": 0.17, "H264": 0.16, "H263": 0.13, "Al248": 0.09}}]}, "end": {"iao_charges": {"H263": -0.22, "H264": -0.23, "Al234": 1.23, "Al248": 1.12}}}, "ends_in_HSE06": {"start": [{"atom": "H263", "bonds_angstrom": {"H264": 0.752}}, {"atom": "H264", "bonds_angstrom": {"H263": 0.752}}, {"atom": "Al234", "bonds_angstrom": {"O238": 1.749, "O257": 1.793, "O171": 1.833, "Al248": 2.476}, "bond_angles_degrees": [87.2, 97.9, 99.7, 102.3, 105.7, 153.7]}, {"atom": "Al248", "bonds_angstrom": {"O110": 1.764, "O115": 1.816, "O176": 1.821, "Al234": 2.476}, "bond_angles_degrees": [90.0, 94.8, 95.3, 99.0, 123.2, 140.3]}], "end": [{"atom": "H263", "bonds_angstrom": {"Al234": 1.632, "Al248": 1.753}, "bond_angles_degrees": [117.5]}, {"atom": "H264", "bonds_angstrom": {"Al248": 1.72, "In103": 1.934}, "bond_angles_degrees": [104.9]}, {"atom": "Al234", "bonds_angstrom": {"H263": 1.632, "O238": 1.714, "O257": 1.725, "O171": 1.765}, "bond_angles_degrees": [101.8, 106.0, 108.8, 112.2, 112.9, 114.1]}, {"atom": "Al248", "bonds_angstrom": {"H264": 1.72, "H263": 1.753, "O110": 1.756, "O115": 1.783, "O176": 1.838}}]}, "near_atoms_in_HSE06_angstrom": {"start": {"H264": [0.75, -1.18, -1.11], "H263": [0.2, -0.68, -1.25], "Al248": [0.31, -0.73, 1.76], "In103": [2.28, 0.82, -0.3], "O110": [0.07, -2.26, 0.9], "O115": [1.85, 0.22, 1.67], "As92": [0.35, 1.96, -1.73], "Ga98": [-1.15, -2.71, -0.45], "As89": [-2.48, -0.91, -1.6], "Al234": [1.08, 2.83], "Ga84": [-1.15, 0.51, -3.16], "O105": [-2.59, 2.29, 0.09], "O176": [0.63, -1.65, 3.3], "O111": [-3.37, -0.98, 1.65], "As93": [3.5, -1.08, -1.6], "Al170": [2.04, 1.08, 3.26], "O257": [0.41, 1.32, 3.92], "Al210": [0.21, -3.39, 2.49], "O238": [-1.86, 2.59, 2.83], "In85": [1.83, -2.45, -3.13], "O134": [-1.56, -2.71, 3.02], "O171": [-2.04, 0.03, 3.91], "As90": [0.33, -4.12, -1.76], "Al143": [-2.77, 3.31, 1.5], "Al252": [-1.09, -1.55, 4.35], "Al202": [-3.69, -0.11, 3.14], "Al130": [2.53, -1.96, 3.79], "Al154": [-0.34, 0.93, 5.69], "Al196": [-1.97, 3.56, 4.34], "O224": [-1.27, 2.46, 5.54]}, "top, those over 0.1 Å from the start": {"H264": [0.0, 0.0, 0.0], "H263": [-0.49, 0.32, 0.77], "Al248": [0.41, -0.79, 1.73], "In103": [2.12, 0.8, -0.34], "As92": [0.34, 2.05, -1.83]}, "end, those over 0.1 Å from the start": {"H264": [0.51, -0.35, -0.12], "H263": [-0.73, 0.37, 1.58], "Al248": [0.54, -0.83, 1.53], "In103": [2.08, 0.76, -0.35], "O110": [0.03, -2.39, 0.93], "O115": [1.92, 0.28, 1.77], "As92": [0.33, 2.06, -1.83], "Al234": [-1.0, 1.14, 2.99], "O176": [0.58, -1.56, 3.22]}}, "run_times": ["r²SCAN relaxation in our DFT code (262 atoms): 176 s on 16 vCPUs (AMD EPYC).", "r²SCAN single point with a search for lower states in our DFT code, 5 runs (261 to 263 atoms): 114 to 175 s each on 32 vCPUs (AMD EPYC, Intel Xeon).", "sketches of the reaction's routes from a model of springs: 4 s on 2 vCPUs (AMD EPYC).", "searches for saddles and their ends with a learned potential, and not DFT (263 atoms): 27 s on one shared H100.", "r²SCAN single point in our DFT code, 2 runs (263 atoms): 123 to 243 s each on 16 vCPUs (AMD EPYC 9755, Intel Xeon 6975P-C).", "r²SCAN relaxation of a reaction's end in our DFT code, 3 runs (261 to 263 atoms): 181 to 294 s each on 16 vCPUs (AMD EPYC, Intel Xeon).", "search of the reaction's routes with the learned potential PET-MAD (263 atoms): 916 s on 16 vCPUs (AMD EPYC).", "r²SCAN elastic band in our DFT code (263 atoms): 1,909 s on 32 vCPUs (Intel Xeon).", "HSE06 relaxation in our DFT code (262 atoms): 330 s on 32 vCPUs (AMD EPYC).", "HSE06 single point with a search for lower states in our DFT code (262 atoms): 55 s on one H200.", "HSE06 relaxation of a reaction's end in our DFT code, 3 runs (261 to 263 atoms): 275 to 381 s each on 32 vCPUs (AMD EPYC, Intel Xeon).", "HSE06 elastic band in our DFT code (263 atoms): 159 s on one H100.", "HSE06 single point with a search for lower states in our DFT code, 4 runs (261 to 263 atoms): 54 to 69 s each on one H100.", "HISS single point with a search for lower states in our DFT code, 5 runs (261 to 263 atoms): 68 to 83 s each on one H100.", "RPBE single point with a search for lower states in our DFT code, 5 runs (261 to 263 atoms): 92 to 231 s each on 32 vCPUs (AMD EPYC, Intel Xeon).", "r²SCAN+rVV10 single point with a search for lower states in our DFT code, 5 runs (261 to 263 atoms): 99 to 273 s each on 32 vCPUs (AMD EPYC).", "r²SCAN displacements of hydrogen in our DFT code, 3 runs (263 atoms): 481 to 1,909 s each on 16 vCPUs (AMD EPYC, Intel Xeon)."]}